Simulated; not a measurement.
{"formula": "ScFeRu4Ga2", "space_group": "P4/mmm", "property": "magnetic moments under pressure", "method": {"name": "r²SCAN, from cells of slightly less and more volume with the shape and atoms relaxed, at 0 K", "program": "dft", "known_error": "In our tests of r²SCAN on three strongly magnetic metals, the net moment's fall with pressure was within 12% of the measured one in two of them, but three times too small in YFe₂, and in 29 crystals whose d ln m/d ln V was 1 or more, another meta-GGA found no magnetic order in half, and typically differed by a factor of two in the rest."}, "notes": ["The remaining notes are on the crystal's structure and ground state.", "r²SCAN can give a metal moments that are too large, or that the real one lacks, and can choose the wrong order."], "values": {"log_moment_slope_with_log_volume": 0.94, "hydrostatic_bulk_modulus_GPa": 208}, "structure": {"cell": {"a": 4.27, "c": 6.119}, "sites": [["Sc", "1a", 0, 0, 0], ["Fe", "1d", 0.5, 0.5, 0.5], ["Ru", "4i", 0, 0.5, 0.267], ["Ga", "1b", 0, 0, 0.5], ["Ga", "1c", 0.5, 0.5, 0]], "relaxed_in": "r²SCAN", "starting_structure": "a calculated one from the Open Quantum Materials Database"}, "ground_state": {"method": "r²SCAN", "program": "dft", "energy_above_hull_meV_per_atom": 0, "magnetic_order": "antiferromagnetic"}, "notes_on_the_results": {"notes": ["With 2% less and more volume (steps of 0.02 in ln V), and the shape and atoms relaxed, in the same magnetic order, the pressure changes by +4.35 and −3.96 GPa, which is a bulk modulus of 208 GPa. Each 1% of volume changes a by 0.33% and c by 0.34%.", "The integral of the spin density's size, which is 0.46 μB per atom, changes by −1.87% when squeezed and by +1.89% when stretched, so d ln m/d ln V is 0.94."]}, "run_times": {"this_property": ["r²SCAN relaxation in a fixed cell, 6 runs (16 atoms, 384 k-points, spin-polarised): from 58 s (1 step) to 80 s (3 steps) on 16 vCPUs (Intel Xeon), summing to 6.6 min."]}}